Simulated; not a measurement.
{"material": "amorphous SiO₂/largely crystalline HfO₂ with an oxide layer of 75% Ta and 25% Cs", "family": "dipole layers between amorphous silica and largely crystalline hafnia", "design": {"dopant": "Ta", "codopant": "Cs", "share": 25}, "added_cations_1e14_per_cm2": {"Cs": 1.81, "Ta": 5.44}, "method": "Learned potentials made this structure. NEP89 quenched the two films, and PET-MAD relaxed them, and then, with every mass set to 25 u, melted the middle of the stack at 5000 K, held it at 3200 K for 4.5 ps, cooled it to 1400 K in 9 ps and then to 100 K, and relaxed it. r²SCAN at 500 eV (PAW, Γ point, dipole correction) then relaxed it for up to 12 steps, towards 0.12 eV/Å. Atoms tagged 0 stayed where the potentials put them, and those tagged 2 moved as one body. The undoped stacks' and crystalline oxides' values were calculated beforehand in the DFT code, with the same PAW files. A threshold shift is the vacuum step of a blank, which is the same stack with a layer of HfO₂, less this stack's.", "check_against_measurements": "This method missed its check: for six elements, differences between mean shifts were 0.32 V off, where 0.25 was allowed and predicting no change gives 0.44. That supports a large change's direction, and not its size. The other quantities are unchecked. No measured shift was compared for Cs.", "limits": "There is no silicon channel, gate metal or fixed charge, and the layer was put at the interface by hand. The potentials have no explicit long-range electrostatics. PET-MAD's energies favour large dipoles more than r²SCAN's do, so it probably exaggerates differences between layers. The slab's free faces can set its gap. The melt's height is fixed by an assumed volume for each oxide, which the added thickness mostly repeats.", "note": "This is one small glass. Its step scatters from glass to glass by 0.6 to 1.2 V, depending on the layer, so only the mean of many is a prediction. A state's shares are as the DFT code divides it among the atoms, and another division would give other shares.", "zero_of_the_shifts": "The blank only adds HfO₂ to HfO₂, which should shift nothing, yet its vacuum step lies 0.26 ± 0.05 V from that of the stack with no layer, for an unknown cause. So the zero of these shifts is unsure by about that much, and those from the blank were mostly more negative than the measured ones.", "threshold_shift_of_all_cells_V": {"mean": -0.837, "standard_error": 0.093, "cells": 128, "mean_from_the_stack_with_no_layer": -0.572}, "r2SCAN": {"vacuum_step_hafnia_less_silica_eV": -0.84, "slab_gap_eV": 4.129, "highest_filled_state_shares": {"O": 0.94, "Si": 0.0, "Hf": 0.05, "Ta": 0.0, "Cs": 0.0}, "lowest_empty_state_shares": {"O": 0.37, "Si": 0.02, "Hf": 0.03, "Ta": 0.58, "Cs": 0.0}, "threshold_shift_V": -0.158, "largest_force_left_eV_per_angstrom": 0.089, "dopants": {"Cs": {"effective_coordination_number": 6.86, "oxygen_bond_angstrom": 3.16, "share_of_its_oxygens_on_Si": 0.53, "share_of_its_oxygens_on_Hf": 0.27}, "Ta": {"effective_coordination_number": 4.9, "oxygen_bond_angstrom": 1.93, "share_of_its_oxygens_on_Si": 0.25, "share_of_its_oxygens_on_Hf": 0.46}}, "Si_O_Si_bridges": 45, "oxygens_on_one_Si": 6, "O_O_bonds": 0}, "structure_from_the_learned_potentials": {"cell_angstrom": [10.5, 10.5, 30.0], "elements": "O O Si Si Si Si O Si O O O Si O O O O O O O O Si Si Si Si O O O O O O O Si O O O O O O Si O Si O O O Si Si Si Si O O Si Si Si O O O Si O O O O O O Si Si Si O O O O O O Hf O O O Hf O Hf O O Hf Hf O Hf O O O O Hf O Hf Hf O O O O O O O O O O O O O O O O Hf O O Hf Hf O Hf O O O O Hf Hf Hf O Hf Hf Hf Hf O O O O O O Hf O O O O Hf Hf O O Hf O O O Ta Ta O O Ta Cs O O Ta O O Cs Ta O Ta O O O O O O", "tags": "010000111110011101010010010000100010011011011011111011111011000100110000112111222221222122211122112221212111111212222112121212211211222112112121111111111111111111111111", "positions_angstrom": [[1.488, 1.186, 6.973], [3.79, 1.297, 10.171], [5.208, 3.607, 6.317], [2.001, 6.512, 8.538], [0.108, 1.765, 7.668], [2.524, 10.424, 6.747], [0.258, 3.82, 11.175], [8.034, 1.124, 11.921], [3.28, 3.529, 11.27], [5.413, 10.118, 12.355], [6.976, 2.342, 12.126], [10.142, 4.735, 7.968], [2.964, 9.984, 8.266], [9.419, 8.76, 10.757], [4.732, 9.367, 9.879], [8.11, 0.334, 13.316], [0.076, 7.246, 5.174], [7.908, 7.125, 15.63], [6.92, 10.474, 6.186], [6.051, 1.031, 14.82], [5.449, 0.636, 6.52], [6.545, 5.991, 6.459], [4.13, 4.859, 11.464], [3.738, 6.014, 6.182], [5.057, 3.62, 7.934], [6.592, 3.789, 9.961], [7.717, 6.801, 5.703], [5.443, 2.107, 5.84], [2.614, 6.814, 5.35], [1.752, 9.341, 5.816], [2.345, 7.163, 9.943], [5.653, 4.68, 8.997], [9.348, 0.839, 7.158], [1.266, 7.563, 7.542], [6.821, 8.351, 10.8], [9.539, 5.99, 7.147], [3.376, 6.123, 7.767], [4.144, 7.974, 11.837], [9.562, 4.887, 10.884], [9.103, 8.836, 6.289], [5.342, 8.921, 11.271], [0.221, 1.813, 9.289], [10.342, 3.314, 7.187], [9.512, 1.673, 11.663], [6.836, 3.839, 11.548], [9.23, 7.217, 6.103], [3.151, 1.951, 11.497], [7.578, 0.473, 14.834], [4.605, 5.401, 10.011], [9.199, 4.652, 9.311], [0.275, 2.219, 10.864], [4.172, 0.146, 9.145], [2.689, 7.329, 11.509], [8.234, 4.61, 11.799], [10.075, 6.334, 11.347], [1.35, 8.047, 12.092], [10.196, 7.856, 11.932], [7.96, 9.428, 8.383], [1.584, 1.577, 11.539], [7.665, 0.265, 10.612], [6.523, 4.466, 5.891], [3.907, 4.44, 5.754], [3.986, 0.092, 6.0], [8.0, 9.273, 10.058], [1.427, 7.761, 5.925], [8.323, 10.082, 6.956], [5.538, 4.553, 12.275], [3.026, 5.845, 12.143], [5.176, 6.732, 5.992], [1.083, 5.178, 8.578], [6.45, 5.825, 8.11], [5.37, 0.556, 8.139], [7.508, 1.481, 20.696], [4.161, 5.114, 19.452], [7.538, 4.206, 23.004], [2.434, 8.103, 21.222], [1.082, 7.77, 17.732], [9.192, 5.515, 21.109], [7.539, 7.986, 24.383], [0.544, 6.74, 22.801], [4.039, 4.211, 23.013], [5.79, 5.322, 23.287], [4.037, 7.989, 24.389], [1.958, 1.055, 17.965], [5.789, 0.078, 23.296], [0.539, 4.21, 23.013], [9.289, 1.441, 24.776], [7.434, 0.328, 19.049], [2.288, 1.445, 24.783], [4.039, 2.741, 24.407], [5.789, 1.443, 24.773], [0.733, 7.269, 20.781], [7.526, 6.939, 20.652], [2.933, 2.685, 19.693], [2.289, 9.138, 24.82], [2.289, 3.89, 24.826], [0.808, 1.966, 15.783], [5.445, 8.041, 20.435], [9.285, 3.886, 24.825], [0.542, 9.464, 23.003], [4.031, 1.492, 22.82], [7.504, 5.596, 19.05], [2.287, 6.695, 24.766], [5.499, 8.744, 17.417], [7.537, 1.488, 22.818], [0.487, 3.346, 19.668], [9.476, 3.732, 17.32], [0.299, 5.999, 18.924], [0.67, 8.908, 19.39], [5.976, 4.252, 19.534], [9.624, 8.595, 17.432], [4.027, 6.74, 22.803], [9.171, 9.489, 19.3], [0.541, 7.988, 24.388], [5.791, 9.134, 24.815], [2.289, 0.084, 23.301], [7.539, 9.46, 22.997], [2.546, 6.859, 18.872], [5.814, 0.19, 21.141], [4.037, 9.465, 23.003], [5.85, 9.559, 19.162], [0.539, 2.741, 24.408], [4.13, 1.414, 20.752], [9.29, 6.691, 24.755], [1.069, 1.404, 19.757], [9.289, 5.321, 23.287], [2.288, 5.328, 23.292], [3.867, 6.85, 20.674], [5.683, 2.743, 20.815], [5.792, 3.887, 24.826], [9.296, 8.096, 20.876], [9.958, 0.915, 18.367], [5.787, 6.694, 24.754], [0.541, 1.493, 22.82], [7.539, 2.739, 24.404], [2.112, 5.483, 21.124], [9.313, 0.468, 20.941], [9.288, 9.131, 24.813], [7.768, 9.559, 15.543], [9.323, 4.564, 19.317], [9.29, 0.078, 23.296], [2.303, 0.52, 21.075], [7.537, 6.734, 22.799], [2.167, 4.728, 19.168], [2.282, 9.114, 16.895], [9.616, 8.066, 13.432], [3.63, 1.316, 15.968], [9.8, 2.003, 16.829], [9.477, 8.244, 15.436], [8.379, 1.633, 15.665], [2.624, 3.774, 17.398], [6.095, 7.912, 15.865], [6.784, 4.203, 15.353], [7.535, 8.339, 19.17], [4.487, 0.662, 18.872], [3.663, 2.198, 17.662], [5.125, 8.955, 14.613], [0.108, 9.96, 15.434], [1.825, 4.66, 14.652], [4.546, 0.169, 14.0], [5.173, 6.407, 15.817], [1.822, 0.122, 15.929], [0.399, 7.086, 15.876], [5.304, 3.125, 17.921], [2.705, 10.158, 14.324], [5.919, 5.589, 21.184], [7.951, 3.13, 19.72], [3.854, 1.616, 12.89]]}, "structure_after_r2SCAN": {"cell_angstrom": [10.5, 10.5, 30.0], "elements": "O O Si Si Si Si O Si O O O Si O O O O O O O O Si Si Si Si O O O O O O O Si O O O O O O Si O Si O O O Si Si Si Si O O Si Si Si O O O Si O O O O O O Si Si Si O O O O O O Hf O O O Hf O Hf O O Hf Hf O Hf O O O O Hf O Hf Hf O O O O O O O O O O O O O O O O Hf O O Hf Hf O Hf O O O O Hf Hf Hf O Hf Hf Hf Hf O O O O O O Hf O O O O Hf Hf O O Hf O O O Ta Ta O O Ta Cs O O Ta O O Cs Ta O Ta O O O O O O", "tags": "010000111110011101010010010000100010011011011011111011111011000100110000112111222221222122211122112221212111111212222112121212211211222112112121111111111111111111111111", "positions_angstrom": [[1.488, 1.186, 6.973], [3.811, 1.27, 10.205], [5.208, 3.607, 6.317], [2.001, 6.512, 8.538], [0.108, 1.765, 7.668], [2.524, 10.424, 6.747], [0.28, 3.76, 11.142], [8.042, 1.053, 11.893], [3.372, 3.42, 11.486], [5.481, 10.011, 12.288], [7.018, 2.305, 12.124], [10.142, 4.735, 7.968], [2.964, 9.984, 8.266], [9.444, 8.738, 10.725], [4.742, 9.339, 9.828], [8.116, 0.115, 13.188], [0.076, 7.246, 5.174], [7.916, 6.553, 15.417], [6.92, 10.474, 6.186], [6.08, 0.599, 14.793], [5.449, 0.636, 6.52], [6.545, 5.991, 6.459], [4.163, 4.802, 11.511], [3.738, 6.014, 6.182], [5.057, 3.62, 7.934], [6.614, 3.793, 9.954], [7.717, 6.801, 5.703], [5.443, 2.107, 5.84], [2.614, 6.814, 5.35], [1.752, 9.341, 5.816], [2.364, 7.149, 9.932], [5.653, 4.68, 8.997], [9.348, 0.839, 7.158], [1.266, 7.563, 7.542], [6.85, 8.287, 10.715], [9.539, 5.99, 7.147], [3.376, 6.123, 7.767], [4.18, 7.893, 11.759], [9.591, 4.827, 10.836], [9.103, 8.836, 6.289], [5.373, 8.845, 11.192], [0.214, 1.766, 9.285], [10.342, 3.314, 7.187], [9.528, 1.619, 11.683], [6.879, 3.811, 11.541], [9.23, 7.217, 6.103], [3.177, 1.834, 11.575], [7.579, -0.006, 14.706], [4.558, 5.307, 10.018], [9.184, 4.58, 9.279], [0.282, 2.156, 10.861], [4.172, 0.146, 9.145], [2.706, 7.272, 11.5], [8.287, 4.574, 11.787], [10.138, 6.29, 11.15], [1.357, 8.0, 12.047], [10.226, 7.765, 11.834], [7.96, 9.428, 8.383], [1.594, 1.523, 11.531], [7.678, 0.246, 10.553], [6.523, 4.466, 5.891], [3.907, 4.44, 5.754], [3.986, 0.092, 6.0], [8.021, 9.245, 10.035], [1.427, 7.761, 5.925], [8.323, 10.082, 6.956], [5.609, 4.558, 12.272], [3.025, 5.788, 12.133], [5.176, 6.732, 5.992], [1.083, 5.178, 8.578], [6.45, 5.825, 8.11], [5.37, 0.556, 8.139], [7.597, 0.701, 20.505], [4.274, 4.337, 19.26], [7.643, 3.397, 22.802], [2.524, 7.305, 20.99], [1.155, 7.024, 17.527], [9.315, 4.746, 20.916], [7.644, 7.178, 24.181], [0.648, 5.931, 22.6], [4.143, 3.402, 22.812], [5.894, 4.513, 23.086], [4.142, 7.18, 24.187], [2.048, 0.32, 17.766], [5.894, -0.731, 23.094], [0.644, 3.402, 22.812], [9.393, 0.632, 24.574], [7.524, -0.44, 18.859], [2.392, 0.636, 24.582], [4.143, 1.932, 24.205], [5.894, 0.634, 24.572], [0.805, 6.478, 20.593], [7.626, 6.162, 20.458], [3.051, 1.905, 19.499], [2.394, 8.329, 24.618], [2.393, 3.081, 24.625], [0.939, 1.34, 15.6], [5.54, 7.252, 20.23], [9.39, 3.077, 24.623], [0.646, 8.656, 22.802], [4.136, 0.683, 22.619], [7.617, 4.823, 18.855], [2.392, 5.886, 24.565], [5.569, 7.982, 17.204], [7.642, 0.679, 22.616], [0.611, 2.592, 19.502], [9.64, 3.008, 17.166], [0.386, 5.252, 18.724], [0.763, 8.12, 19.186], [6.098, 3.476, 19.37], [9.655, 7.908, 17.264], [4.131, 5.932, 22.601], [9.264, 8.738, 19.142], [0.645, 7.179, 24.186], [5.896, 8.325, 24.613], [2.394, -0.725, 23.099], [7.644, 8.652, 22.795], [2.652, 6.073, 18.59], [5.91, -0.611, 20.935], [4.142, 8.656, 22.802], [5.95, 8.772, 18.964], [0.643, 1.932, 24.206], [4.231, 0.615, 20.565], [9.395, 5.882, 24.554], [1.166, 0.645, 19.582], [9.393, 4.512, 23.086], [2.393, 4.519, 23.09], [3.965, 6.066, 20.474], [5.784, 1.948, 20.614], [5.896, 3.078, 24.624], [9.39, 7.325, 20.698], [10.066, 0.174, 18.23], [5.892, 5.885, 24.552], [0.645, 0.684, 22.619], [7.643, 1.93, 24.202], [2.218, 4.704, 20.91], [9.406, -0.306, 20.77], [9.392, 8.322, 24.612], [7.754, 9.004, 15.264], [9.441, 3.791, 19.134], [9.395, -0.731, 23.095], [2.406, -0.263, 20.87], [7.642, 5.925, 22.598], [2.278, 3.978, 18.957], [2.31, 8.375, 16.643], [9.597, 7.776, 13.318], [3.732, 0.595, 15.819], [9.951, 1.271, 16.674], [9.482, 7.671, 15.305], [8.437, 1.033, 15.622], [2.765, 3.03, 17.207], [6.102, 7.366, 15.541], [6.965, 3.675, 15.309], [7.63, 7.577, 18.999], [4.588, -0.109, 18.671], [3.8, 1.465, 17.526], [5.145, 8.555, 14.399], [0.074, 9.436, 15.415], [1.989, 4.085, 14.527], [4.523, -0.196, 13.964], [5.178, 5.883, 15.304], [1.864, -0.545, 15.776], [0.396, 6.464, 15.626], [5.441, 2.371, 17.734], [2.684, 9.64, 14.115], [6.035, 4.798, 20.988], [8.07, 2.363, 19.564], [3.795, 1.34, 12.959]]}, "run_times": ["melt and quench of 2 cells with the learned potential PET-MAD, 64 runs (168 atoms): 2,110 to 6,771 s each on 4 vCPUs (AMD EPYC, Intel Xeon).", "r²SCAN relaxation, 128 runs (168 atoms): 144 to 1,174 s each on 16 vCPUs (AMD EPYC, Intel Xeon).", "HSE06 single point, 4 runs (168 atoms): 467 to 1,101 s each on 16 vCPUs (AMD EPYC)."]}